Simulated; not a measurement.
{"formula": "CsAs2Se3", "space_group": "Pnma", "property": "self-trapping of a carrier as a small polaron", "of": {"carrier": "electron"}, "method": {"name": "r²SCAN+rVV10 supercell at one k-point, searched from several distortions in PBEsol, with the carrier's self-interaction avoided by taking its energy from an orbital of the distorted, neutral cell and its forces from a run with a twentieth of it, and corrected for the cell's size", "program": "VASP 6.6.1, with our DFT code for the permittivities, and pydefect 0.10.1 for the correction", "known_error": "In 34 cases in oxides and halides, of which only three were free holes, it agreed with measurement on whether a carrier traps itself."}, "notes": ["A starting distortion around a single atom was calculated for As, and for no other element.", "The remaining notes are on the crystal's structure and ground state.", "The gap in r²SCAN+rVV10 is typically 20 to 30% too narrow, by our tests."], "values": {"trapping_energy_eV": 0.0}, "structure": {"cell": {"a": 14.734, "b": 7.474, "c": 13.357}, "sites": [["Cs", "4c", 0.0808, 0.25, 0.0964], ["Cs", "4c", 0.4061, 0.25, 0.0886], ["As", "4c", 0.2896, 0.25, 0.434], ["As", "4c", 0.4852, 0.25, 0.7785], ["As", "8d", 0.2439, 0.5812, 0.2275], ["Se", "4c", 0.0945, 0.25, 0.5936], ["Se", "4c", 0.3918, 0.25, 0.57], ["Se", "8d", 0.1151, 0.5117, 0.3372], ["Se", "8d", 0.1396, 0.0085, 0.8545]], "relaxed_in": "r²SCAN+rVV10", "starting_structure": "a calculated one from the Materials Project"}, "ground_state": {"method": "r²SCAN+rVV10", "program": "our DFT code", "energy_above_hull_meV_per_atom": 0, "magnetic_order": "none"}, "notes_on_the_results": {"notes": ["The supercell has 96 atoms, and its images lie 14.9 Å apart. In that cell, at one mean-value k-point, away from Γ, VASP relaxed five starting distortions with PBEsol, and then with r²SCAN+rVV10 the lowest that stayed localised and the likeliest that didn't. In r²SCAN+rVV10, at that k-point, the undistorted cell's lowest empty orbital is 50% on Se and 49% on As, counting only what lies within spheres about the atoms, which would miss much of it if it is s-like. The electron's level is the energy of the lowest empty orbital of the distorted, neutral cell.", "A localised electron is only metastable, and costs 0.00 eV more than a free one at the conduction-band bottom. So the trapping energy is given as 0, though that cost is within this method's error. Its level lies 0.33 eV below that edge, and the distortion costs 0.33 eV.", "20% of its orbital is on one As, with 33% in all on three more As, up to 7.4 Å away. The first As's 2 bonds to Se, of 2.47 Å, shorten by 0.02 Å, and its bond to As, of 2.52 Å, lengthens by 0.26 Å.", "These energies already include pydefect's correction for the cell's small size, mostly for the ions' polarisation beyond it. It lowers the electron's energy by 0.08 eV and deepens its level by 0.16 eV, but those parts depend on the supercell, and only the totals belong to the crystal. The correction uses a high-frequency permittivity of 6.7 to 8.2 by axis, and a static permittivity of 10.2 to 16.5 by axis."]}, "run_times": {"this_property": ["Our DFT code, r²SCAN single point, 2 runs (48 atoms): 22 s (12 k-points) and 33 s (45 k-points) on 16 vCPUs (AMD EPYC).", "Our DFT code, r²SCAN single point with band energies, 2 runs (48 atoms, 12 k-points): 90 s (bands at 65 k-points) and 1.9 min (bands at 57 k-points) on 16 vCPUs (AMD EPYC).", "Our DFT code, r²SCAN DFPT Γ-point phonons, permittivity and Born charges with their ground state (48 atoms, 12 k-points, further k-points of its own for the field's response): 8.6 min on 16 vCPUs (AMD EPYC).", "pydefect, finite-size charge corrections, 3 runs: 4 to 5 s each on 4 vCPUs, summing to 13 s."]}}